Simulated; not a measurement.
{"formula": "Ba2HfIrO6", "space_group": "R-3m", "property": "electric field gradients and quadrupole couplings", "method": {"name": "r²SCAN", "program": "our DFT code", "known_error": "In our tests on 74 crystals, none a known magnet or with a U, 83 quadrupole couplings lay typically 10% from the measured ones, but small ones can be far off, and in four salts with nearly degenerate d orbitals Fe's Mössbauer splittings were mostly 1.6 to 3 times too large."}, "notes": ["The gradients are for atoms at rest. Vzz is the tensor's principal value of largest size. A coupling is the size of eQVzz/h, for the isotope's tabulated quadrupole moment Q (Stone, IAEA, INDC(NDS)-0833, 2021). A site's number counts its element's sites in the structure's order. The gradients are calculated with harder PAW data than usual, which can change the gradients at elements other than Ir by about a tenth.", "Spin–orbit coupling is left out, which can move the gradients at and beside Hf and Ir. In our tests it moved some heavy elements' by next to nothing, and Bi's in Bi₂Se₃ by over half.", "The gradients are those of the magnetic state, whose order, uneven filling of the orbitals or slight distortion can give a site a gradient or an asymmetry that the structure's symmetry forbids. Where it makes a site's atoms differ, the largest is given. An NQR line leaves out the hyperfine field of that order, which would split it.", "The remaining notes are on the crystal's structure and ground state.", "Without a U, r²SCAN can turn an insulating oxide or halide with moments into a metal.", "The magnetic orders were compared without spin–orbit coupling, which is strong on Ir, and can change which is lowest.", "r²SCAN can give a metal moments that are too large, or that the real one lacks, and can choose the wrong order."], "caution": "Some of these results are doubtful; see the notes after them.", "structure": {"cell": {"a": 5.873, "c": 29.062}, "sites": [["Ba", "6c", 0, 0, 0.1329], ["Ba", "6c", 0, 0, 0.2838], ["Hf", "6c", 0, 0, 0.407], ["Ir", "3a", 0, 0, 0], ["Ir", "3b", 0, 0, 0.5], ["O", "18h", 0.1564, 0.8436, 0.4569], ["O", "18h", 0.1625, 0.8375, 0.0388]], "relaxed_in": "r²SCAN", "starting_structure": "a calculated one from the Alexandria database"}, "values": {"sites": {"Ba1": {"Vzz_1e21_V_per_m2": 2.43, "asymmetry": 0.0, "isotope": "137Ba", "quadrupole_coupling_size_MHz": 13.9, "highest_NQR_line_MHz": 6.93}, "Ba2": {"Vzz_1e21_V_per_m2": 0.79, "asymmetry": 0.0, "isotope": "137Ba", "quadrupole_coupling_size_MHz": 4.51, "highest_NQR_line_MHz": 2.26}, "Hf": {"Vzz_1e21_V_per_m2": -2.25, "asymmetry": 0.0, "isotope": "177Hf", "quadrupole_coupling_size_MHz": 183, "highest_NQR_line_MHz": 39.3}, "O1": {"Vzz_1e21_V_per_m2": 8.32, "asymmetry": 0.06, "isotope": "17O", "quadrupole_coupling_size_MHz": 5.15, "highest_NQR_line_MHz": 1.54}, "O2": {"Vzz_1e21_V_per_m2": 6.52, "asymmetry": 0.07, "isotope": "17O", "quadrupole_coupling_size_MHz": 4.04, "highest_NQR_line_MHz": 1.21}}}, "ground_state": {"method": "r²SCAN", "program": "our DFT code", "energy_above_hull_meV_per_atom": 69, "magnetic_order": "ferromagnetic"}, "notes_on_the_results": {"notes": ["By Löwdin's projections, Ir1's d orbitals hold 6.98 electrons, and dxy + dx²−y² − (dxz + dyz)/2 − dz² is +0.04, with z along the axis of Vzz; Ir2's d orbitals hold 7.08 electrons, and dxy + dx²−y² − (dxz + dyz)/2 − dz² is −0.07, with z along the axis of Vzz. These counts move charge from anions to cations, so they compare only between sites with like neighbours, and to about 0.03 electron. A positive imbalance makes Vzz more positive, but uneven p orbitals, which aren't counted, often outweigh it.", "The gradient at Ir1 and Ir2 is less sure than the known error says. In our repeats of gradients over 0.3 × 10²¹ V/m² that passed our other checks, our DFT code's and VASP's sizes differed by over a quarter at 17 of 48 sites of Ni and 12 of 44 of Ir, against 4% of all others.", "At Ba1, Ba2, Hf, O1 and O2, a coarser mesh of k-points may change the gradient by up to a quarter, or by 0.04 × 10²¹ V/m² where it is small.", "The remaining notes are on the crystal's structure and ground state.", "The Ir ions lie on a symmetry axis and, by a rough count from the net moment, may have their d level partly filled. Uniform strains that split it led to no clearly lower state, but no run started from a Jahn–Teller distortion that alternates from ion to ion. So r²SCAN could have missed a gap that needs such a distortion, or an order of the orbitals or charges.", "Spin–orbit coupling takes the ground state's density of states at the Fermi level from 0.34 to 0.26 per eV per atom."]}, "run_times": {"this_property": ["Our DFT code, r²SCAN single point with electric field gradients, 2 runs (20 atoms, spin-polarised, 800 eV cutoff): 2.7 min (338 k-points) and 3.0 min (864 k-points) on 16 vCPUs (Intel Xeon).", "Our DFT code, r²SCAN single point (20 atoms, 392 k-points, spin-polarised): 49 s on 16 vCPUs (Intel Xeon).", "Together these used 1.7 vCPU-hours."]}}